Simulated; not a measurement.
{"film": "amorphous SiBCN with 8% H", "gas": "H₂O", "bond": "Si–C", "reaction": "Si–C + H₂O → Si–OH + H–C", "method": "Plane-wave PAW DFT in VASP 6.6.1, at Γ, in fixed periodic cells with one molecule and no spin. The learned potential PET-MAD, with D3(BJ), proposed paths from each bond's roomiest sides, chose the bonds that DFT repeats, and chose the optimiser's steps. r²SCAN+rVV10 converged every minimum and saddle on its own forces at 400 eV, and relaxed down both sides of each saddle. Vibrations, and the energies that an outcome or a doubt quotes, are also at those settings. The other energies are single points at those structures, at 600 eV and with harder PAW datasets for most non-metals, in r²SCAN+rVV10, r²SCAN, rev-vdW-DF2 and PBE0-D3(BJ), of which the last three may prefer other structures. The top and the products were also tried as a triplet and with opposed spins, in r²SCAN+rVV10.", "cells": "The film is modelled by 5 periodic cells, with no surface, which were chosen from 12 for a low energy and a wide gap. Each was built from chosen groups, with no dangling bond, by Wooten, Winer and Weaire's bond switching on our own rough springs, at a chosen 2.3 g/cm³, so its chemistry is assumed, and a deposited film has more defects. The learned potential PET-MAD-S 1.6 then relaxed each, with or without a brief anneal, and kept whichever of 20 or more local disturbances lowered it, and r²SCAN+rVV10 relaxed it to zero stress. Relaxing them broke a few bonds in four of the five, so their gaps and their easiest reactions may be those of defects. This record uses 3 of them, with their atoms relaxed again in VASP.", "atoms_in_a_cell": {"Si": 28, "B": 24, "N": 54, "C": 8, "H": 10}, "check_against_measurements": "These reactions missed our check against the literature, which is thin, and covers only H₂O and H₂ at Si–O, Ge–O, Si–Si and Si–N. With zero-point energies, r²SCAN+rVV10's lowest energies of reaction were 0.5 to 1.6 eV under four measured enthalpies, in silica, a sodium silicate and amorphous silicon, with one sign right. That mean error of 1.1 eV, or 530% of their size, misses both our first mark of 35% and the looser 0.3 eV that replaced it. Looking afterwards, we found each measured value between our lowest and typical ones, so these quickly made cells' most strained bonds are probably weaker than those that such measurements see. Only two of three measured orders were right, as H₂ came out harder to free from silicon than from its nitride. Two barriers met their mark of 25% on average, which says little: H₂'s release from silicon was 36% too high, and SiO₂'s typical barrier for H₂O matched a value that a model only extrapolates from the growth of cracks.", "known_errors": "In 14 such reactions of small molecules, all four functionals put the top too low against CCSD(T), by 0.16 to 0.23 eV on average (12 to 18%). So their agreement doesn't bound the error, and a rate may be 10³ to 10⁴ times too high at 25 °C, though tunnelling would raise the true one. Their energies of reaction were 0.03 to 0.05 eV off (4 to 8%). At 26 bonds in films, none of them a sulphide or selenide, our second DFT code agreed in r²SCAN+rVV10 to about 0.01 eV (1 to 2%). So did a 2×2×2 mesh, but for In₂O₃ and silicon's Si–Si, where it was 0.05 to 0.08 eV higher (3 to 13%). The search can miss the molecule's lowest pose near a bond, which leaves a barrier too low. The rest is by the learned potential. In a cell twice as wide, tops moved by 0.05 eV on average (3%) and products by 0.08 eV (13%), mostly down. The choice of random bonds leaves a typical value unsure by about 0.2 eV (11% of a top, and 27% of an energy of reaction), and a lowest value depends on these cells' few most strained bonds. In eight cases of silicon's compounds with no metal, a search with twice the effort moved no lowest or median top or energy of reaction by over 0.07 eV (7% of their mean size).", "definitions": "The molecule H–Y splits across one of the film's bonds M–X, to give M–Y and X–H. Here M is Si, X is C, and Y is the molecule's O. Energies over the free gas include the strain of making room in a cell of fixed volume, which a surface would spare, and which can outweigh the bonds' own energies in a dense film or for a large molecule. The molecule reacts alone, inside the film. A second molecule, a surface, a charge or a radical can lower the barrier greatly. Other reactions, as where H goes to an atom that isn't bonded to M, weren't searched, and may be easier or end lower. These products too may lie lower once they have moved further apart. The top is the path's highest saddle, and the barrier counts from the lowest minimum found before it, which is usually the intact molecule near the bond or bound to M. Its way through the film to that minimum isn't included, and may be the slower step. The potential also proposed other forms of the molecule and of the products near the path's two ends, and the ways between those and the path weren't followed. The energy of reaction is that of the products' lowest form found. Where the film relaxed lower once the gas was taken away, energies count from that. Rates are for one bond, by harmonic transition-state theory, with no tunnelling or back reaction. Only the molecule, M, X and X's own H vibrate, none more softly than 60 cm⁻¹. A prefactor goes with the barrier as given, and so holds the zero-point term. The rate at 1 bar is the rate once there times the chance that a molecule is there, in equilibrium with an ideal gas, and free energies have each gas at 1 bar. The film needn't last at these temperatures.", "search": "The cells have 52 such bonds. The potential searched 24 at random, and 24 more whose tops or products were their cell's lowest in a quicker look at the rest. At the random ones it found other bonds reacting too or instead at 11, products that didn't last at 5, a saddle at 4, no path at 3 and the molecule splitting at another bond first at 1. Those counts aren't DFT's. At each bond with a barrier the potential then tried eight more poses of the intact molecule, and any in which the film had moved far or settled was passed over. DFT relaxed the lowest if it looked likely to add at least 0.08 eV and a tenth to the barrier, beyond any lasting change of the film at the path's start. ", "summary_eV": {"the lowest top over the free gas": {"r²SCAN+rVV10": -0.36, "r²SCAN": -0.16, "rev-vdW-DF2": -0.12, "PBE0-D3(BJ)": -0.4, "note": "Of the 6 bonds studied, the molecule splits at another bond first at 1. The path's stretches weren't all joined by saddles' own descents, so it may have a further hump."}, "the barrier at the bond with the lowest top": {"r²SCAN+rVV10": 0.52, "r²SCAN": 0.5, "rev-vdW-DF2": 0.64, "PBE0-D3(BJ)": 0.42, "note": "Of the 6 bonds studied, the molecule splits at another bond first at 1. The path's stretches weren't all joined by saddles' own descents, so it may have a further hump."}, "the lowest energy of reaction": {"r²SCAN+rVV10": -1.57, "r²SCAN": -1.38, "rev-vdW-DF2": -1.38, "PBE0-D3(BJ)": -1.45}, "a typical top over the free gas": {"r²SCAN+rVV10": 2.82, "r²SCAN": 3.06, "rev-vdW-DF2": 2.81, "PBE0-D3(BJ)": 2.79, "note": "It's over 3 bonds. The potential found a path of this reaction's own at only 4 of 24 random bonds. M and X stay bonded at 2 of them."}, "a typical barrier": {"r²SCAN+rVV10": 1.89, "r²SCAN": 1.91, "rev-vdW-DF2": 1.82, "PBE0-D3(BJ)": 1.87, "note": "It's over 3 bonds. The potential found a path of this reaction's own at only 4 of 24 random bonds. M and X stay bonded at 2 of them."}, "a typical energy of reaction": {"r²SCAN+rVV10": 1.66, "r²SCAN": 1.89, "rev-vdW-DF2": 1.7, "PBE0-D3(BJ)": 1.66, "note": "It's over 3 bonds. The potential found a path of this reaction's own at only 4 of 24 random bonds. M and X stay bonded at 2 of them."}}, "methods_agree_on": {"the sign of the lowest energy of reaction": true, "the sign of a typical energy of reaction": true, "the order of the bonds' tops": true, "the order of their energies of reaction": true}, "bonds": [{"cell": 1, "atoms_M_and_X": [15, 104], "chosen_for": "a low top", "outcome": "The path has one saddle. The barrier counts from another minimum of the molecule's, which lies 0.14 eV under the path's start. M and X stay bonded in the products.", "over_the_free_gas_and_the_bare_film_eV": {"before the top": {"r²SCAN+rVV10": -0.85, "r²SCAN": -0.61, "rev-vdW-DF2": -0.79, "PBE0-D3(BJ)": -0.76}, "top": {"r²SCAN+rVV10": 0.03, "r²SCAN": 0.24, "rev-vdW-DF2": 0.04, "PBE0-D3(BJ)": 0.21}, "products": {"r²SCAN+rVV10": -0.89, "r²SCAN": -0.68, "rev-vdW-DF2": -0.81, "PBE0-D3(BJ)": -0.74}}, "barrier_eV": {"r²SCAN+rVV10": 0.88, "r²SCAN": 0.85, "rev-vdW-DF2": 0.84, "PBE0-D3(BJ)": 0.97}, "r²SCAN+rVV10": {"zero-point_energies_to_add_eV": {"before the top": 0.09, "top": -0.05, "products": 0.08}, "top's_imaginary_wavenumber_with_the_rest_of_the_film_held_per_cm": 1106, "film_relaxed_lower_by_eV": 0.04, "bare_film": {"M's_neighbours_Å": "N 1.73, N 1.73, N 1.75, C 1.82", "X's_neighbours_Å": "B 1.48, Si 1.80, Si 1.82", "angles_at_X_from_M_degrees": [106, 133], "distances_Å": {"M–X": 1.82}, "Bader_charges": {"M": 3.04, "X": -2.58}, "gap_at_Γ_eV": {"r²SCAN+rVV10": 2.5, "PBE0-D3(BJ)": 3.94}}, "before the top": {"distances_Å": {"M–X": 1.82, "M–Y": 4.63, "Y–H": 0.98, "X–H": 4.81}, "Bader_charges": {"M": 3.04, "X": -2.58, "Y": -1.26, "H": 0.62}, "Y's_neighbours_Å": "H 0.98, H 0.98", "other_bonds_changed": {"made": {"B–N": 1}}, "gap_at_Γ_eV": {"r²SCAN+rVV10": 2.5, "PBE0-D3(BJ)": 3.95}}, "top": {"distances_Å": {"M–X": 1.89, "M–Y": 2.17, "Y–H": 1.3, "X–H": 1.35}, "Bader_charges": {"M": 3.06, "X": -2.45, "Y": -1.27, "H": 0.42}, "other_bonds_changed": {"made": {"Si–C": 1, "B–N": 1}}, "gap_at_Γ_eV": {"r²SCAN+rVV10": 2.7, "PBE0-D3(BJ)": 4.21}}, "products": {"distances_Å": {"M–X": 1.96, "M–Y": 1.77, "Y–H": 2.35, "X–H": 1.11}, "Bader_charges": {"M": 3.08, "X": -2.06, "Y": -1.4, "H": 0.07}, "Y's_neighbours_Å": "H 0.97, Si 1.77", "other_bonds_changed": {"made": {"Si–C": 1, "B–N": 1}}, "gap_at_Γ_eV": {"r²SCAN+rVV10": 2.69, "PBE0-D3(BJ)": 4.25}}, "atoms_about_M_at_the_top_Å": "Si(M) 0.00 0.00 0.00; N -1.10 0.24 1.32; N 0.03 -1.47 -0.96; N 1.45 -0.30 1.01; C(X) 0.57 1.69 -0.62; H(H) -0.69 1.55 -1.07; O(Y) -1.63 0.68 -1.26; H -0.91 -1.73 -1.24; H -1.51 0.43 -2.19; B 1.58 0.38 2.31; B 1.08 -2.28 -1.54; Si 2.77 -1.01 0.27; Si 0.97 2.70 0.84; B 1.40 2.03 -1.81; N -0.58 3.08 1.65; N 1.17 2.03 -3.25; N 2.78 2.77 -1.47; H -3.14 2.57 -1.29; N 1.74 4.22 0.36", "rates": {"25 °C": {"log10_prefactor_per_s": 14.2, "log10_rate_once_there_per_s": -0.6, "log10_rate_at_1_bar_per_s": -0.6, "its_range_over_the_methods": [-2.2, 0.1], "free_energy_of_reaction_eV": -0.36}, "400 °C": {"log10_prefactor_per_s": 13.0, "log10_rate_once_there_per_s": 6.4, "log10_rate_at_1_bar_per_s": 5.3, "its_range_over_the_methods": [3.7, 5.3], "free_energy_of_reaction_eV": 0.26}, "900 °C": {"log10_prefactor_per_s": 12.6, "log10_rate_once_there_per_s": 8.8, "log10_rate_at_1_bar_per_s": 5.5, "its_range_over_the_methods": [4.6, 5.5], "free_energy_of_reaction_eV": 1.05}}}}, {"cell": 2, "atoms_M_and_X": [4, 102], "chosen_for": "a low top", "outcome": "The path has one saddle. The barrier counts from another minimum of the molecule's, which lies 0.15 eV under the path's start. That minimum was found close by in another search, which may not be among these runs.", "over_the_free_gas_and_the_bare_film_eV": {"before the top": {"r²SCAN+rVV10": -0.88, "r²SCAN": -0.66, "rev-vdW-DF2": -0.76, "PBE0-D3(BJ)": -0.82}, "top": {"r²SCAN+rVV10": -0.36, "r²SCAN": -0.16, "rev-vdW-DF2": -0.12, "PBE0-D3(BJ)": -0.4}, "products": {"r²SCAN+rVV10": -1.32, "r²SCAN": -1.14, "rev-vdW-DF2": -0.92, "PBE0-D3(BJ)": -1.33}}, "barrier_eV": {"r²SCAN+rVV10": 0.52, "r²SCAN": 0.5, "rev-vdW-DF2": 0.64, "PBE0-D3(BJ)": 0.42}, "r²SCAN+rVV10": {"zero-point_energies_to_add_eV": {"before the top": 0.11, "top": 0.13, "products": 0.11}, "top's_imaginary_wavenumber_with_the_rest_of_the_film_held_per_cm": 56, "bare_film": {"M's_neighbours_Å": "N 1.76, N 1.77, N 1.86, C 1.93", "X's_neighbours_Å": "B 1.57, B 1.71, Si 1.93, Si 2.07", "angles_at_X_from_M_degrees": [95, 112, 129], "distances_Å": {"M–X": 1.93}, "Bader_charges": {"M": 2.89, "X": -2.44}, "gap_at_Γ_eV": {"r²SCAN+rVV10": 2.74, "PBE0-D3(BJ)": 4.3}}, "before the top": {"distances_Å": {"M–X": 1.97, "M–Y": 1.98, "Y–H": 0.98, "X–H": 3.63}, "Bader_charges": {"M": 2.96, "X": -2.48, "Y": -1.38, "H": 0.65}, "Y's_neighbours_Å": "H 0.98, H 1.03, Si 1.98", "gap_at_Γ_eV": {"r²SCAN+rVV10": 2.72, "PBE0-D3(BJ)": 4.28}}, "top": {"distances_Å": {"M–X": 2.91, "M–Y": 1.67, "Y–H": 0.99, "X–H": 2.05}, "Bader_charges": {"M": 3.1, "X": -2.46, "Y": -1.47, "H": 0.61}, "other_bonds_changed": {"made": {"N–H": 1}, "parted": {"O(Y)–H": 1}}, "gap_at_Γ_eV": {"r²SCAN+rVV10": 2.37, "PBE0-D3(BJ)": 3.81}}, "products": {"distances_Å": {"M–X": 3.04, "M–Y": 1.65, "Y–H": 1.97, "X–H": 1.09}, "Bader_charges": {"M": 3.1, "X": -1.96, "Y": -1.51, "H": 0.0}, "Y's_neighbours_Å": "H 0.99, Si 1.65", "gap_at_Γ_eV": {"r²SCAN+rVV10": 2.73, "PBE0-D3(BJ)": 4.3}}, "atoms_about_M_at_the_top_Å": "Si(M) 0.00 0.00 0.00; O(Y) 0.68 0.72 1.34; N 0.42 -1.66 0.16; N -1.63 0.61 0.19; N 0.10 0.23 -1.77; H(H) 1.65 0.55 1.18; B 0.66 -2.26 -1.15; Si -2.51 0.04 -1.21; B 0.43 -0.81 -2.71; C(X) 2.75 0.77 -0.54; H 1.12 2.25 1.51; Si -1.80 2.36 0.10; Si -0.40 1.73 -2.41; Si 3.02 -0.86 -1.44; B 2.54 2.24 -1.05; N 1.51 2.71 -2.02; B 3.60 0.63 0.69; N 2.73 -1.95 1.82; H 0.14 0.49 3.91; N 1.56 3.13 1.90; H 2.68 -1.44 2.70; N 3.74 1.71 1.71; B 3.00 2.70 2.38; N 4.60 -0.49 0.77; N 3.29 3.37 -0.44; N 4.54 -0.59 -2.19; Si 4.60 2.69 0.54", "rates": {"25 °C": {"log10_prefactor_per_s": 12.0, "log10_rate_once_there_per_s": 3.2, "log10_rate_at_1_bar_per_s": 3.2, "its_range_over_the_methods": [1.2, 5.0], "free_energy_of_reaction_eV": -0.75}, "400 °C": {"log10_prefactor_per_s": 12.2, "log10_rate_once_there_per_s": 8.3, "log10_rate_at_1_bar_per_s": 6.0, "its_range_over_the_methods": [4.2, 6.3], "free_energy_of_reaction_eV": -0.09}, "900 °C": {"log10_prefactor_per_s": 12.2, "log10_rate_once_there_per_s": 10.0, "log10_rate_at_1_bar_per_s": 5.2, "its_range_over_the_methods": [4.1, 5.3], "free_energy_of_reaction_eV": 0.75}}}, "doubts": ["Some of these results are doubtful; see the notes after them."], "notes_on_the_results": {"doubts": ["The path's stretches weren't all joined by saddles' own descents, so it may have a further hump."]}}, {"cell": 2, "atoms_M_and_X": [7, 99], "chosen_for": "being typical", "outcome": "The path has one saddle. The barrier counts from another minimum of the molecule's, which lies 0.02 eV under the path's start. M and X stay bonded in the products.", "over_the_free_gas_and_the_bare_film_eV": {"before the top": {"r²SCAN+rVV10": -0.73, "r²SCAN": -0.53, "rev-vdW-DF2": -0.71, "PBE0-D3(BJ)": -0.7}, "top": {"r²SCAN+rVV10": 2.33, "r²SCAN": 2.54, "rev-vdW-DF2": 2.3, "PBE0-D3(BJ)": 2.29}, "products": {"r²SCAN+rVV10": 2.16, "r²SCAN": 2.37, "rev-vdW-DF2": 2.18, "PBE0-D3(BJ)": 2.08}}, "barrier_eV": {"r²SCAN+rVV10": 3.07, "r²SCAN": 3.07, "rev-vdW-DF2": 3.01, "PBE0-D3(BJ)": 2.99}, "r²SCAN+rVV10": {"zero-point_energies_to_add_eV": {"before the top": 0.08, "top": -0.01, "products": 0.11}, "top's_imaginary_wavenumber_with_the_rest_of_the_film_held_per_cm": 380, "bare_film": {"M's_neighbours_Å": "N 1.74, N 1.76, C 1.81, C 1.89", "X's_neighbours_Å": "B 1.52, B 1.64, Si 1.81, Si 1.81", "angles_at_X_from_M_degrees": [81, 104, 132], "distances_Å": {"M–X": 1.81}, "Bader_charges": {"M": 2.94, "X": -2.72}, "gap_at_Γ_eV": {"r²SCAN+rVV10": 2.74, "PBE0-D3(BJ)": 4.3}}, "before the top": {"distances_Å": {"M–X": 1.81, "M–Y": 3.91, "Y–H": 0.98, "X–H": 3.38}, "Bader_charges": {"M": 2.93, "X": -2.72, "Y": -1.26, "H": 0.63}, "Y's_neighbours_Å": "H 0.97, H 0.98", "gap_at_Γ_eV": {"r²SCAN+rVV10": 2.72, "PBE0-D3(BJ)": 4.28}}, "top": {"distances_Å": {"M–X": 1.9, "M–Y": 1.95, "Y–H": 1.39, "X–H": 1.19}, "Bader_charges": {"M": 2.98, "X": -2.49, "Y": -1.32, "H": 0.36}, "other_bonds_changed": {"made": {"B–N": 1}}, "gap_at_Γ_eV": {"r²SCAN+rVV10": 2.7, "PBE0-D3(BJ)": 4.24}}, "products": {"distances_Å": {"M–X": 2.02, "M–Y": 1.78, "Y–H": 2.0, "X–H": 1.1}, "Bader_charges": {"M": 2.99, "X": -2.2, "Y": -1.38, "H": 0.06}, "Y's_neighbours_Å": "H 0.97, Si 1.78", "other_bonds_changed": {"made": {"Si(M)–N": 1, "Si(M)–H(H)": 1, "B–N": 1}}, "gap_at_Γ_eV": {"r²SCAN+rVV10": 2.69, "PBE0-D3(BJ)": 4.24}}, "atoms_about_M_at_the_top_Å": "Si(M) 0.00 0.00 0.00; N -0.45 -0.72 -1.54; N 1.41 -0.91 0.66; H(H) 1.08 1.53 0.23; C(X) 0.31 1.48 1.15; O(Y) 0.94 1.27 -1.13; C -1.43 -0.36 1.38; N -1.76 1.57 -0.46; B -0.54 0.57 2.32; B -0.89 2.26 0.56; B 2.39 -0.63 -0.40; H 1.38 0.93 -1.92; H -0.05 -2.71 0.30; Si 0.62 -2.04 -1.80; Si -2.79 0.45 0.57; Si -2.07 -0.67 -1.98; Si 1.69 2.22 2.04; N 3.43 0.42 -0.47; N -1.23 3.37 1.33; C 2.48 0.52 2.90; N -0.89 1.53 3.51; B 3.77 1.62 0.29; N 3.16 2.60 1.19; Si -0.92 3.21 3.06", "rates": {"25 °C": {"log10_prefactor_per_s": 13.3, "log10_rate_once_there_per_s": -38.5, "log10_rate_at_1_bar_per_s": -38.5, "its_range_over_the_methods": [-38.7, -37.1], "free_energy_of_reaction_eV": 2.73}, "400 °C": {"log10_prefactor_per_s": 12.3, "log10_rate_once_there_per_s": -10.7, "log10_rate_at_1_bar_per_s": -12.5, "its_range_over_the_methods": [-14.1, -12.2], "free_energy_of_reaction_eV": 3.37}, "900 °C": {"log10_prefactor_per_s": 12.0, "log10_rate_once_there_per_s": -1.2, "log10_rate_at_1_bar_per_s": -4.9, "its_range_over_the_methods": [-5.8, -4.7], "free_energy_of_reaction_eV": 4.17}}}}, {"cell": 2, "atoms_M_and_X": [14, 98], "chosen_for": "being typical", "outcome": "The path has one saddle. The barrier counts from another minimum of the molecule's, which lies 0.38 eV under the path's start. M and X stay bonded in the products.", "over_the_free_gas_and_the_bare_film_eV": {"before the top": {"r²SCAN+rVV10": -0.29, "r²SCAN": -0.06, "rev-vdW-DF2": -0.17, "PBE0-D3(BJ)": -0.28}, "top": {"r²SCAN+rVV10": 2.23, "r²SCAN": 2.5, "rev-vdW-DF2": 2.17, "PBE0-D3(BJ)": 2.27}, "products": {"r²SCAN+rVV10": 1.59, "r²SCAN": 1.86, "rev-vdW-DF2": 1.58, "PBE0-D3(BJ)": 1.61}}, "barrier_eV": {"r²SCAN+rVV10": 2.52, "r²SCAN": 2.57, "rev-vdW-DF2": 2.34, "PBE0-D3(BJ)": 2.55}, "r²SCAN+rVV10": {"zero-point_energies_to_add_eV": {"before the top": 0.11, "top": 0.0, "products": 0.1}, "top's_imaginary_wavenumber_with_the_rest_of_the_film_held_per_cm": 1095, "bare_film": {"M's_neighbours_Å": "N 1.76, N 1.82, C 1.83, C 1.90", "X's_neighbours_Å": "B 1.58, B 1.63, Si 1.90, Si 1.91", "angles_at_X_from_M_degrees": [95, 115, 130], "distances_Å": {"M–X": 1.9}, "Bader_charges": {"M": 2.88, "X": -2.61}, "gap_at_Γ_eV": {"r²SCAN+rVV10": 2.74, "PBE0-D3(BJ)": 4.3}}, "before the top": {"distances_Å": {"M–X": 1.89, "M–Y": 3.82, "Y–H": 0.98, "X–H": 4.36}, "Bader_charges": {"M": 2.89, "X": -2.62, "Y": -1.29, "H": 0.62}, "Y's_neighbours_Å": "H 0.98, H 0.98", "gap_at_Γ_eV": {"r²SCAN+rVV10": 2.75, "PBE0-D3(BJ)": 4.32}}, "top": {"distances_Å": {"M–X": 2.02, "M–Y": 2.42, "Y–H": 1.33, "X–H": 1.38}, "Bader_charges": {"M": 2.94, "X": -2.42, "Y": -1.41, "H": 0.36}, "other_bonds_changed": {"made": {"Si–N": 1, "B–O(Y)": 1}}, "gap_at_Γ_eV": {"r²SCAN+rVV10": 2.51, "PBE0-D3(BJ)": 4.06}}, "products": {"distances_Å": {"M–X": 2.17, "M–Y": 1.86, "Y–H": 2.48, "X–H": 1.13}, "Bader_charges": {"M": 2.94, "X": -1.94, "Y": -1.52, "H": -0.12}, "Y's_neighbours_Å": "H 0.98, B 1.49, Si 1.86", "other_bonds_changed": {"made": {"B–O(Y)": 1}}, "gap_at_Γ_eV": {"r²SCAN+rVV10": 2.46, "PBE0-D3(BJ)": 4.02}}, "atoms_about_M_at_the_top_Å": "Si(M) 0.00 0.00 0.00; N -1.08 1.08 0.81; N 0.91 1.00 -1.15; H(H) -1.21 -1.34 0.20; C 1.31 -0.95 0.86; C(X) -0.66 -1.60 -1.03; O(Y) -1.43 -1.24 1.51; B 1.85 1.68 -0.20; B 2.05 0.26 1.50; B -2.53 0.93 0.61; Si 0.72 -1.12 -2.49; Si 2.74 -0.81 -0.36; H -2.12 -0.62 1.85; B -0.87 -3.13 -0.48; B -1.94 -1.92 -1.93; B -1.53 -2.58 2.06; N -3.41 0.56 1.77; N -1.94 -3.39 0.53; N -0.13 -2.82 2.80; N -3.30 -1.88 -1.42; N -1.73 -2.20 -3.32; Si -3.56 -2.78 0.05; N -0.52 -4.40 -0.97; N -4.14 -1.67 1.16; B -0.54 -3.02 -3.60; C -2.84 -2.91 2.94", "rates": {"25 °C": {"log10_prefactor_per_s": 14.1, "log10_rate_once_there_per_s": -28.5, "log10_rate_at_1_bar_per_s": -32.9, "its_range_over_the_methods": [-37.5, -31.9], "free_energy_of_reaction_eV": 2.16}, "400 °C": {"log10_prefactor_per_s": 12.9, "log10_rate_once_there_per_s": -5.9, "log10_rate_at_1_bar_per_s": -12.3, "its_range_over_the_methods": [-14.3, -11.8], "free_energy_of_reaction_eV": 2.81}, "900 °C": {"log10_prefactor_per_s": 12.6, "log10_rate_once_there_per_s": 1.7, "log10_rate_at_1_bar_per_s": -5.1, "its_range_over_the_methods": [-6.2, -4.8], "free_energy_of_reaction_eV": 3.66}}}}, {"cell": 3, "atoms_M_and_X": [10, 102], "chosen_for": "being typical", "outcome": "The path has one saddle. With the rest of the film held, the reacting atoms have no unstable vibration at the top, so their softest stands in for it, and any rate is rougher.", "over_the_free_gas_and_the_bare_film_eV": {"before the top": {"r²SCAN+rVV10": 3.79, "r²SCAN": 4.04, "rev-vdW-DF2": 3.85, "PBE0-D3(BJ)": 3.73}, "top": {"r²SCAN+rVV10": 3.88, "r²SCAN": 4.13, "rev-vdW-DF2": 3.94, "PBE0-D3(BJ)": 3.81}, "products": {"r²SCAN+rVV10": 1.23, "r²SCAN": 1.45, "rev-vdW-DF2": 1.33, "PBE0-D3(BJ)": 1.28}}, "barrier_eV": {"r²SCAN+rVV10": 0.09, "r²SCAN": 0.09, "rev-vdW-DF2": 0.1, "PBE0-D3(BJ)": 0.08}, "r²SCAN+rVV10": {"zero-point_energies_to_add_eV": {"before the top": 0.13, "top": 0.1, "products": 0.15}, "bare_film": {"M's_neighbours_Å": "N 1.73, N 1.76, C 1.88, C 2.01", "X's_neighbours_Å": "Si 1.87, Si 1.89, Si 1.97, Si 2.01", "angles_at_X_from_M_degrees": [91, 115, 117], "distances_Å": {"M–X": 2.01}, "Bader_charges": {"M": 2.88, "X": -2.67}, "gap_at_Γ_eV": {"r²SCAN+rVV10": 2.25, "PBE0-D3(BJ)": 3.82}}, "before the top": {"distances_Å": {"M–X": 2.16, "M–Y": 1.77, "Y–H": 0.97, "X–H": 2.07}, "Bader_charges": {"M": 2.95, "X": -2.59, "Y": -1.45, "H": 0.62}, "Y's_neighbours_Å": "H 0.97, H 1.05, Si 1.77", "gap_at_Γ_eV": {"r²SCAN+rVV10": 1.82, "PBE0-D3(BJ)": 3.37}}, "top": {"distances_Å": {"M–X": 2.54, "M–Y": 1.73, "Y–H": 0.97, "X–H": 1.74}, "Bader_charges": {"M": 2.95, "X": -2.57, "Y": -1.47, "H": 0.62}, "gap_at_Γ_eV": {"r²SCAN+rVV10": 1.89, "PBE0-D3(BJ)": 3.35}}, "products": {"distances_Å": {"M–X": 3.19, "M–Y": 1.67, "Y–H": 2.08, "X–H": 1.09}, "Bader_charges": {"M": 3.01, "X": -1.96, "Y": -1.59, "H": 0.03}, "Y's_neighbours_Å": "H 1.02, Si 1.67, Si 1.82", "other_bonds_changed": {"made": {"Si–O(Y)": 1}}, "gap_at_Γ_eV": {"r²SCAN+rVV10": 2.22, "PBE0-D3(BJ)": 3.83}}, "atoms_about_M_at_the_top_Å": "Si(M) 0.00 0.00 0.00; O(Y) 1.01 -0.79 -1.16; N -1.12 1.30 0.27; N 1.50 0.66 0.59; C -0.61 -1.65 0.74; H(H) 0.57 -0.80 -2.03; H 1.13 -1.83 -0.88; C(X) -0.80 0.21 -2.40; B 1.62 0.74 2.01; B 2.12 1.68 -0.47; B -2.33 1.24 1.01; B 0.69 -2.59 0.90; Si 0.62 1.47 -2.42; Si -0.57 2.90 0.02; N 2.30 1.09 -2.05; N 1.51 -2.91 -0.34; Si -0.89 -1.50 -3.16; B 2.88 -0.17 -2.37; Si -2.59 0.68 -2.68; N -2.16 -2.29 -2.12; Si 3.14 -2.19 -0.27; N 0.45 -2.55 -2.92; N 3.60 -0.96 -1.37; N 2.70 -0.80 -3.68; N -2.65 2.40 -3.00; Si 2.00 -2.34 -3.78; N -0.55 -1.30 -4.89; N -1.46 1.13 -4.97; B -0.47 0.11 -5.30", "rates": {"25 °C": {"log10_prefactor_per_s": 13.3, "log10_rate_once_there_per_s": 11.8, "log10_rate_at_1_bar_per_s": -62.5, "its_range_over_the_methods": [-66.7, -61.3], "free_energy_of_reaction_eV": 1.85}, "400 °C": {"log10_prefactor_per_s": 13.1, "log10_rate_once_there_per_s": 12.4, "log10_rate_at_1_bar_per_s": -25.6, "its_range_over_the_methods": [-27.5, -25.1], "free_energy_of_reaction_eV": 2.56}, "900 °C": {"log10_prefactor_per_s": 13.0, "log10_rate_once_there_per_s": 12.7, "log10_rate_at_1_bar_per_s": -13.0, "its_range_over_the_methods": [-14.0, -12.7], "free_energy_of_reaction_eV": 3.48}}}}, {"cell": 3, "atoms_M_and_X": [20, 102], "chosen_for": "low products", "outcome": "By the potential, the molecule splits at another bond first, so only these products are given, as DFT relaxed them from the potential's.", "over_the_free_gas_and_the_bare_film_eV": {"products": {"r²SCAN+rVV10": -1.57, "r²SCAN": -1.38, "rev-vdW-DF2": -1.38, "PBE0-D3(BJ)": -1.45}}, "r²SCAN+rVV10": {"zero-point_energies_to_add_eV": {"products": 0.14}, "bare_film": {"M's_neighbours_Å": "N 1.75, N 1.75, N 1.75, C 1.97", "X's_neighbours_Å": "Si 1.87, Si 1.89, Si 1.97, Si 2.01", "angles_at_X_from_M_degrees": [94, 115, 116], "distances_Å": {"M–X": 1.97}, "Bader_charges": {"M": 2.95, "X": -2.67}, "gap_at_Γ_eV": {"r²SCAN+rVV10": 2.25, "PBE0-D3(BJ)": 3.82}}, "products": {"distances_Å": {"M–X": 3.56, "M–Y": 1.61, "Y–H": 2.71, "X–H": 1.1}, "Bader_charges": {"M": 3.08, "X": -2.09, "Y": -1.5, "H": 0.04}, "Y's_neighbours_Å": "H 0.99, Si 1.61", "other_bonds_changed": {"made": {"B–N": 1}}, "gap_at_Γ_eV": {"r²SCAN+rVV10": 2.25, "PBE0-D3(BJ)": 3.86}}, "atoms_about_M_in_the_products_Å": "Si(M) 0.00 0.00 0.00; O(Y) 0.25 -1.58 -0.20; N 1.09 1.34 0.14; N -0.50 0.29 -1.67; N -0.31 0.15 1.75; H 0.60 -2.13 0.54; Si 0.53 1.79 1.68; H -1.43 0.19 -2.08; H(H) 2.36 -0.34 0.96; B 0.63 0.01 -2.52; N 2.01 0.08 -1.92; H -0.39 -2.04 -1.95; Si 2.20 1.56 -1.10; B -0.40 -0.93 2.78; C(X) 3.33 -0.85 0.92; N 1.67 -3.28 0.92; N -0.26 -2.53 -2.83; Si 2.99 -2.42 -0.05; N 2.50 0.42 3.18; Si 4.52 0.56 0.61; Si 3.59 -0.91 2.85; N 4.27 -3.47 0.05; N 6.12 0.13 0.96", "rates": {"25 °C": {"free_energy_of_reaction_eV": -0.98}, "400 °C": {"free_energy_of_reaction_eV": -0.32}, "900 °C": {"free_energy_of_reaction_eV": 0.53}}}}], "run_times": ["r²SCAN+rVV10 relaxation of the film alone, in VASP, 3 runs (124 atoms): 231 to 258 s each on 16 vCPUs (AMD EPYC, Intel Xeon).", "a search for the reaction's paths with the learned potential PET-MAD and D3(BJ), 3 runs (127 atoms): 5,077 to 7,753 s each on 8 vCPUs (AMD EPYC).", "r²SCAN+rVV10 search for the saddle and its two sides, in VASP, with the learned potential PET-MAD choosing the steps, 5 runs (127 atoms): 1,388 to 4,980 s each on 16 vCPUs (AMD EPYC, Intel Xeon).", "r²SCAN+rVV10 relaxation of the products, in VASP, with the learned potential PET-MAD choosing the steps, 6 runs (127 atoms): 182 to 563 s each on 16 vCPUs (AMD EPYC).", "r²SCAN+rVV10 relaxation of the film once the gas is taken out, in VASP, with the learned potential PET-MAD choosing the steps, 6 runs (124 atoms): 176 to 503 s each on 16 vCPUs (AMD EPYC, Intel Xeon).", "a search for the molecule's other poses with the learned potential PET-MAD and D3(BJ), 5 runs (127 atoms): 92 to 155 s each on 4 vCPUs (AMD EPYC).", "single points in r²SCAN+rVV10, then rev-vdW-DF2, then r²SCAN, then PBE0-D3(BJ), in VASP, 20 runs (3 to 127 atoms): 158 to 1,733 s each on 16 vCPUs (AMD EPYC, Intel Xeon).", "r²SCAN+rVV10 vibrations of the reacting atoms, by finite differences, in VASP, 22 runs (124 to 127 atoms): 529 to 2,003 s each on 16 vCPUs (AMD EPYC, Intel Xeon).", "r²SCAN+rVV10 single points with no spin, opposed spins and as a triplet, in VASP, 11 runs (127 atoms): 389 to 1,286 s each on 16 vCPUs (AMD EPYC, Intel Xeon).", "r²SCAN+rVV10 relaxation of the intact molecule, in VASP, with the learned potential PET-MAD choosing the steps (127 atoms): 368 s on 16 vCPUs (AMD EPYC).", "r²SCAN+rVV10 relaxation and vibrations of the free gas, in VASP (3 atoms): 507 s on 16 vCPUs (Intel Xeon)."]}